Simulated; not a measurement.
{"formula": "NaLiCoO3", "space_group": "C2/c", "property": "magnetic ground state among collinear orders", "method": {"name": "r²SCAN+U (U = 2.3 eV on Co)", "program": "dft", "known_error": "On oxides and halides with a U in our tests, it told rightly whether a magnet has a net moment or is an antiferromagnet in 158 of 184, missed measured ordered moments by 0.3 μB on average, and gave an order to 10 of 11 that really have none. Its competing phases and elements may have used any of our builds. Put on one zero, their energies agreed within 0.13 meV per atom in nine of ten, but about one magnetic run in fifty ended in another state."}, "notes": ["The moments are spins alone, and a site's is that within a sphere whose radius is about 0.4 of its atom's shortest bond.", "A label such as O1 counts that element's sites, in the structure's order.", "In our tests on oxides, the gap in r²SCAN with a U missed measured ones by 0.5 eV on average, and was about as often too wide as too narrow."], "caution": "Some of these results are doubtful; see the notes after them.", "values": {"magnetic_order": "antiferromagnetic", "kind_of_order_is_decided_in_this_method": true, "net_moment_μB_per_formula_unit": 0.0, "site_moments_μB": {"Co": [2.12, -2.12], "O1": [0.32, -0.32], "O2": [0.16, -0.16]}, "list_of_orders": [{"order": "the ground state's order (spins opposed in all of the Co–Co pairs at 2.83 Å, all at 4.86 Å and none at 5.61 Å)", "energy_meV_per_magnetic_atom": -30}, {"order": "spins opposed in all of the Co–Co pairs at 2.83 Å, half at 4.86 Å and half at 5.61 Å", "energy_meV_per_magnetic_atom": -24}, {"order": "spins opposed in half of the Co–Co pairs at 2.83 Å, none at 4.86 Å and half at 5.61 Å", "energy_meV_per_magnetic_atom": -22}, {"order": "spins opposed in all of the Co–Co pairs at 2.83 Å, none at 4.86 Å and all at 5.61 Å", "energy_meV_per_magnetic_atom": -19.5}, {"order": "parallel spins", "energy_meV_per_magnetic_atom": 0}]}, "structure": {"cell": {"a": 5.07, "b": 9.99, "c": 5.005, "beta": 101.82}, "sites": [["Na", "4e", 0, 0.2455, 0.25], ["Li", "4e", 0, 0.9319, 0.25], ["Co", "4e", 0, 0.5659, 0.25], ["O", "4e", 0, 0.7375, 0.25], ["O", "8f", 0.2307, 0.454, 0.5075]], "relaxed_in": "r²SCAN+U (U = 2.3 eV on Co)", "starting_structure": "a calculated one from the Alexandria database"}, "ground_state": {"method": "r²SCAN+U", "program": "dft", "energy_above_hull_meV_per_atom": 68}, "notes_on_the_results": {"notes": ["By their coarse meshes of k-points, the list's energies can be several meV off.", "Spins are opposed in all of the Co–Co pairs at 2.83 Å. The spins form alternating (001) layers, 2.4 Å apart.", "This is the lowest state found from 11 collinear starts. The list's distances and energies, per Co, are from rougher runs with fewer k-points, on the structure relaxed from parallel spins. With the two compared states relaxed and with the full k-points, this state lies 31 meV per Co below parallel spins. The list leaves out further states, from −17.1 up.", "The electrons with a U may settle in several states, and this is the lowest that a search found in this cell."]}}